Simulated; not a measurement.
{"formula": "C16H10Cl4O6Zn", "space_group": "P-1", "property": "point defect", "of": {"defect": "O vacancy", "site": ["O", "2i", 0.1734, 0.5353, 0.5678]}, "method": {"name": "DD-RSH-CAM supercell at one k-point, with the atoms held where r²SCAN+rVV10 left them after a search in PBEsol, and corrected for its size", "program": "VASP 6.6.1, with our DFT code for the band gap and the permittivities, and pydefect 0.10.1 for the correction", "known_error": "Seven anion vacancies' levels were 0.2 eV from measured ones on average."}, "notes": ["The exact exchange is cut off at 7.5 Å, the radius of a sphere of the supercell's volume, but the nearest images lie only 9.3 Å apart. A bond's or an ion's electrons spread over an Å or two, so they partly exchange with their own copies, which lowers the valence band, and can put a level in DD-RSH-CAM too high in the gap by perhaps 0.2 eV.", "The remaining notes are on the crystal's structure and ground state.", "The gap in r²SCAN+rVV10 is typically 20 to 30% too narrow, by our tests."], "caution": "Some of these results are doubtful; see the notes after them.", "structure": {"cell": {"a": 4.666, "b": 10.249, "c": 18.537, "alpha": 80.19, "beta": 90.49, "gamma": 83.2}, "sites": [["Zn", "2i", 0.1704, 0.0373, 0.4127], ["H", "2i", 0.1682, 0.6113, 0.9017], ["H", "2i", 0.1877, 0.6021, 0.4598], ["H", "2i", 0.2365, 0.3355, 0.2662], ["H", "2i", 0.3412, 0.063, 0.0252], ["H", "2i", 0.3099, 0.3247, 0.8016], ["H", "2i", 0.39, 0.7678, 0.8109], ["H", "2i", 0.3754, 0.0814, 0.2372], ["H", "2i", 0.425, 0.9129, 0.2777], ["H", "2i", 0.4993, 0.6251, 0.5091], ["H", "2i", 0.4541, 0.3063, 0.3895], ["C", "2i", 0.0532, 0.0107, 0.112], ["C", "2i", 0.1039, 0.7172, 0.8974], ["C", "2i", 0.1007, 0.2354, 0.0567], ["C", "2i", 0.1392, 0.7733, 0.5099], ["C", "2i", 0.1555, 0.9438, 0.8411], ["C", "2i", 0.1811, 0.0994, 0.0611], ["C", "2i", 0.2299, 0.8069, 0.8461], ["C", "2i", 0.2426, 0.4218, 0.6897], ["C", "2i", 0.2638, 0.6295, 0.5104], ["C", "2i", 0.3016, 0.5265, 0.635], ["C", "2i", 0.3, 0.97, 0.6756], ["C", "2i", 0.3593, 0.4063, 0.7601], ["C", "2i", 0.3881, 0.4017, 0.2784], ["C", "2i", 0.4596, 0.0014, 0.7411], ["C", "2i", 0.4562, 0.5042, 0.2248], ["C", "2i", 0.489, 0.6138, 0.6517], ["O", "2i", 0.0304, 0.9717, 0.6787], ["O", "2i", 0.0623, 0.2019, 0.4479], ["O", "2i", 0.1734, 0.5353, 0.5678], ["O", "2i", 0.2517, 0.8564, 0.4645], ["O", "2i", 0.2729, 0.0394, 0.795], ["O", "2i", 0.435, 0.9455, 0.6197], ["Cl", "2i", 0.0276, 0.3059, 0.669], ["Cl", "2i", 0.1517, 0.8416, 0.1178], ["Cl", "2i", 0.2622, 0.3445, 0.9925], ["Cl", "2i", 0.3036, 0.5222, 0.1378]], "relaxed_in": "r²SCAN+rVV10", "starting_structure": "a measured one from the Crystallography Open Database"}, "values": {"stable_charges": null, "transition_levels": null}, "ground_state": {"method": "r²SCAN+rVV10", "program": "our DFT code", "energy_above_hull_meV_per_atom": 284, "magnetic_order": "none"}, "notes_on_the_results": {"notes": ["Charges from +2 to −2 were calculated, in a supercell of 148 atoms whose images lie 9.3 Å apart. There, at one mean-value k-point, away from Γ, VASP relaxed 15 defect structures with PBEsol, and then, with r²SCAN+rVV10, the best at each charge that the defect held. A relaxation stops, often at its first step in the second functional, once it is predicted to gain under 4 meV more in the first or 8 meV in the second, and that gain is counted. One that runs out of steps may have up to 50 meV left. The size correction (after Kumagai and Oba) uses a static permittivity of 3.1 to 3.9 by axis. Of three sites it is on the one that is lowest at a charge of 0, by 2.24 and 2.37 eV in PBEsol. Its other charges were started only there, and on another site its levels may differ. Of the six sites that O has, only three were calculated.", "VASP then ran DD-RSH-CAM on one of the defect's structures and on the perfect cell, with the atoms held. Those are the states that were stable in r²SCAN or might become so, and the hybrid hasn't tested any other charge. The valence-band top is the perfect cell's highest level, moved by r²SCAN's step from its k-point to the true top, and the gap of 6.1 eV is DD-RSH-CAM's by our DFT code. DD-RSH-CAM's share of exact exchange falls from 100% at short range to 35% at long range, which is the inverse of the crystal's electronic permittivity, and is half way between at 0.4 Å.", "Its levels in DD-RSH-CAM aren't settled, since the exact exchange reaches too far for a supercell of this shape.", "Counting from the valence-band top, the study from r²SCAN+rVV10's energies, in HSE06's gap of 4.3 eV, has no level in the gap.", "These further numbers aren't settled. DD-RSH-CAM has only a state at a charge of 0, and so no level.", "The remaining notes are on the crystal's structure and ground state.", "Its volume ends 5% smaller than in the measured structure from which it began. The calculation leaves out thermal and zero-point expansion."]}, "run_times": {"this_property": ["Our DFT code, r²SCAN DFPT permittivity and Born charges with their ground state (74 atoms, 12 k-points, further k-points of its own for the field's response): 42 s on 16 vCPUs (Intel Xeon).", "Our DFT code, RPA@r²SCAN dielectric matrix at one q-point with its ground state (74 atoms, 2 k-points, 3,617 empty bands, 100 eV screening cutoff): 7.7 min on 16 vCPUs (Intel Xeon).", "Our DFT code, DD-RSH-CAM single point (74 atoms, 8 k-points): 3.5 min on 32 vCPUs (Intel Xeon).", "Our DFT code, DD-RSH-CAM's screened stand-in single point with band energies (74 atoms, 8 k-points, bands at 2 k-points): 15 min on 32 vCPUs (Intel Xeon).", "Our DFT code, r²SCAN single point, 2 runs (74 atoms): 9 s (12 k-points) and 27 s (48 k-points) on 16 vCPUs (AMD EPYC).", "Our DFT code, r²SCAN single point with band energies, 3 runs (74 atoms): from 15 s (30 k-points, bands at 4 k-points) to 23 s (12 k-points, bands at 22 k-points) on 16 vCPUs (AMD EPYC), summing to 61 s.", "Our DFT code, HSE06 single point with band energies (74 atoms, 8 k-points, bands at 2 k-points): 6.5 min on 32 vCPUs (Intel Xeon).", "Our DFT code, r²SCAN DFPT Γ-point phonons, permittivity and Born charges with their ground state (74 atoms, 12 k-points, further k-points of its own for the field's response): 3.3 min on 16 vCPUs (AMD EPYC).", "pydefect, finite-size charge corrections, 10 runs: 2 to 3 s each on 4 vCPUs (Intel Xeon), summing to 22 s.", "Its runs, timed or not, include those on the perfect crystal, and the semilocal search for the defect's structures."]}}